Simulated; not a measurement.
{"formula": "CaMg3Ag2", "space_group": "P6/mmm", "property": "orbital make-up of the electronic states", "method": {"name": "r²SCAN, with Löwdin's projections of the states", "program": "our DFT code", "known_error": "In our tests on 61 crystals, our DFT code and VASP agreed within 0.05 eV on a centre and 1 point on a share nine times in ten, but another choice of orbitals often changes a share by 10 to 60% of itself, and typically moves a centre by 0.1 eV, or by 0.3 for an early metal's d and 0.7 for a metal's p."}, "notes": ["Our DFT code projects the states on free atoms' orbitals, made orthogonal by Löwdin's method, and our own script averages over energy, so counts and shares are approximate.", "A shell's centre is the mean energy of the middle 80% of its filled states, over all its element's atoms, and its marks are the means around their 10% and 90% points. Its count includes its share of the bonds, so a formally empty shell has one too.", "Energies are from the Fermi level, and states are counted down to −12 eV. A shell may have gaps between its marks, so its centre is a mean and needn't be a level. Weight in a distant band can pull a mark far out, and the centre too.", "Densities of states are of both spins, and are converged to about 5%, except beside narrow peaks and in dips. Those at the Fermi level are averaged over about 0.1 eV, so beside a steep edge they take in its tail.", "The empty d shell of Ca is projected on for the shares, and not for the counts.", "The d shell of Ca is wide enough to take in part of the neighbours' states, so its weight at the Fermi level can be too high."], "caution": "Some of these results are doubtful; see the notes after them.", "structure": {"cell": {"a": 5.931, "c": 4.506}, "sites": [["Ca", "1a", 0, 0, 0], ["Mg", "3g", 0.5, 0, 0.5], ["Ag", "2c", "1/3", "2/3", 0]], "relaxed_in": "r²SCAN", "starting_structure": "a calculated one from the Alexandria database"}, "values": {"filled_shells": {"Ag 4d": {"electrons_per_atom": 9.9, "centre_eV": -5.2, "lower_mark_eV": -5.6, "upper_mark_eV": -4.6}}, "states_at_the_fermi_level_per_eV_per_atom": 0.41, "mean_states_per_eV_per_atom_in_ranges_from_the_fermi_level": {"−1.5 to 0 eV": 0.39, "−0.3 to 0 eV": 0.48, "0 to 0.3 eV": 0.4, "0 to 1.5 eV": 0.4}, "shares_at_the_fermi_level_percent": {"Ca 3d": 22, "Ag 4d": 2, "the rest": 76}, "states_at_the_fermi_level_per_eV_per_atom_of_its_element": {"Ca 3d": 0.55, "Ag 4d": 0.023}}, "ground_state": {"method": "r²SCAN", "program": "our DFT code", "energy_above_hull_meV_per_atom": 34, "magnetic_order": "none"}, "notes_on_the_results": {"notes": ["Within 1.5 eV of the Fermi level the density of states, per eV and atom and averaged over about 0.1 eV, is highest (0.51) at −0.20 eV. Within 1.5 eV of the Fermi level it is lowest (0.27) at +1.30 eV.", "The rest of the states lies in shells that aren't named, such as most elements' outer s, or in no orbital, as between the atoms. At the Fermi level it is so large that the named shells are a poor description. Most metals' empty p shells aren't projected on, so their neighbours' counts and shares take in part of that weight."]}, "run_times": {"this_property": ["Our DFT code, r²SCAN single point with density of states, 2 runs (6 atoms, 392 k-points, 2,535-point k-mesh for the density of states): 33 s each on 4 vCPUs (Intel Xeon).", "Of these, the runs added for the analysis of the shells (methods run: r²SCAN) used 2.2 vCPU-minutes.", "Of these, the runs added for the analysis of the Fermi level (methods run: r²SCAN) used 2.2 vCPU-minutes.", "A calculation may also rest on runs that weren't added for it."]}}